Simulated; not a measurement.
{"formula": "Sc4CuAuC2", "space_group": "P-6m2", "property": "Bader charges", "method": {"name": "r²SCAN, with Bader's analysis of the density", "program": "our DFT code", "known_error": "In our tests on over 100 crystals, our DFT code's and VASP's mean charges of an element differed by 0.01 e in the median, and by about 0.3 e at most, in perchlorates, where our DFT code's match a calculation with all the electrons."}, "notes": ["A Bader charge is not an oxidation state: in a salt it's usually smaller, and in an alloy it also counts how the atoms share the space.", "Our own script averages the atoms' charges, and gives any maximum of the density on a bond between two like atoms of a non-metal or metalloid to those atoms.", "Electrons between the atoms, as in an electride, count as an atom's unless the density has a maximum there.", "The values leave out spin–orbit coupling."], "caution": "The crystal's structure or ground state is in some doubt; see the notes after the results.", "structure": {"cell": {"a": 3.393, "c": 13.067}, "sites": [["Sc", "2g", 0, 0, 0.3352], ["Sc", "2h", "1/3", "2/3", 0.1511], ["Cu", "1a", 0, 0, 0], ["Au", "1d", "1/3", "2/3", 0.5], ["C", "2i", "2/3", "1/3", 0.2461]], "relaxed_in": "r²SCAN", "starting_structure": "a calculated one from the Open Quantum Materials Database"}, "values": {"mean_charges_e": {"Sc": 1.66, "Cu": -1.12, "Au": -1.09, "C": -2.21}, "mean_basin_volumes_Å3": {"Sc": 10.5, "Cu": 24.4, "Au": 27.9, "C": 17.9}}, "ground_state": {"method": "r²SCAN", "program": "our DFT code", "energy_above_hull_meV_per_atom": 112, "magnetic_order": "ferromagnetic", "kind_of_order_is_decided_in_this_method": false}, "notes_on_the_results": {"notes": ["The remaining notes are on the crystal's structure and ground state.", "The magnetic order is undecided, since the lowest states are too close to rank with confidence. DFT often gives a metal weak moments that the real one lacks, so this one's may not be real."]}, "run_times": {"this_property": ["Our DFT code, r²SCAN single point with Bader charges (8 atoms, 900 k-points, spin-polarised): 3.9 min on 4 vCPUs (Intel Xeon)."]}}